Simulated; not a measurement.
{"property": "XPS core-level shifts at a defect", "host": "bulk hexagonal BN", "formula": "BN", "space_group": "P6_3/mmc", "defect": "C on a site of B next to C on a site of N", "symbol": "C_B–C_N(0)", "charge": 0, "series": ["Core-level shifts of C in bulk hexagonal BN", "Core-level shifts of the host's atoms around a guest on a site of B next to C on a site of N in bulk hexagonal BN"], "method": "Every value is calculated by DFT, and not measured, in the plane-wave PAW program VASP 6.6.1. The cell has 168 sites, on the measured lattice (Wyckoff, Crystal Structures, volume 1, 1963), with one mean-value k-point, a cutoff of 410 eV and the PAW files B_GW, C and N. The start is the lowest state of this charge in an earlier search of many sites, shapes and spins, in r²SCAN and HSE06. Its relaxation is in the meta-GGA r²SCAN, as a closed shell. That state's bonds, charges and core levels are used to choose at most three atoms, within 5.5 Å of the defect. On that structure, r²SCAN, the screened hybrid HSE06 and the GGA PBEsol give each one's binding energy as the difference of two total energies (ΔSCF), without and with a whole core hole. Its electron leaves the cell, the valence electrons relax, and the atoms and the other core electrons are held. The hole has no spin, and there is no spin–orbit coupling. Such an energy holds a constant of the PAW file, so only its shift is given, from a reference in the same supercell. Our own code aligns each cell with the perfect one by its far atoms' core levels, and takes out the potential of a charged defect's images, as Kumagai and Oba's point charges (Phys. Rev. B 89, 195205) in the crystal's calculated static permittivity. Bader charges are from critic2, with the smooth valence density summed in the whole density's basins, so they can differ from all-electron ones. The warm-ups start from neutral atoms' density, which in a charged cell draws a harmless warning from VASP's mixer (BRMIX).", "definitions": "A positive shift is to a higher binding energy. It's that between two peaks of one sample, with one Fermi level, in the limit of few defects. A defect that moves the Fermi level also moves all the peaks together, which isn't counted. A charged defect's own potential is counted, with no screening by free carriers or by a nearby defect of the other sign. The initial-state part is from the Kohn–Sham core level in the ground state, and the screening part is the rest, which is negative where the electrons screen the hole better than at the reference. The final state is the one that an SCF with a closed shell reached, and there are no satellites, widths or intensities. Few atoms lie beside a dilute defect, so a shift doesn't show that its peak could be seen. A small v is a vacancy.", "lab_check": "This method missed its lab check, whose mark was a mean miss of 25%. On 36 shifts of a host's atom with one or two known bonds changed, r²SCAN's mean miss was 0.63 eV, or 56% of the measured shifts' mean size (59% in HSE06 and 52% in PBEsol). Of the 34 that were measured at 0.3 eV or more, it gave 33 the right sign and 1 almost no shift, but it gave the smaller shift of Si–H in silicon the wrong sign. All are lines of O, C, Si, Ge or As, so no metal's line was checked, and none was measured at a lone defect in a bulk crystal. They are of the same bond at a surface, at an interface or in a film, where its strain, screening and charge differ. Our shift was too large in 13 of the 14 where our defect was charged (mostly O–H), and too small in 15 of the 22 where it was neutral. On 6 shifts between two forms of a guest, mostly in heavily doped or implanted samples, r²SCAN's mean miss was 2.55 eV (89%), with every sign right. Most of that miss is from two shifts in SiO₂ between forms of opposite charge, which it made about 2.5 times too large.", "known_error": "In our tests in r²SCAN, a cell about twice as large moved 35 shifts at 16 charged defects by a mean 0.02 eV (1.5% of their mean size) and at most 0.08, and 12 shifts at 6 neutral ones by a mean 0.04 eV (6%) and at most 0.15, at a deep defect in silicon. A cutoff of 600 eV with harder PAW files for the light elements moved 20 shifts by a mean 0.01 eV (0.7%). Like atoms' core levels in the perfect cells differ by up to 0.04 eV, and mostly by under 0.01, so a shift of under 0.1 eV means little. Searching 61 defects again, with three times the random moves, found a lower state at 7 of their 183 stable charges (4%).", "notes": ["In our test on one pair of gas molecules, the frozen core of this PAW file for B made the B 1s shift 7% larger than all-electron ΔSCF's in PySCF."], "lines": [{"line": "C 1s", "atom": "C1", "which": "the defect's own C", "neighbours_in_r²SCAN": "1 C at 1.37 Å and 2 N at 1.41 Å", "Bader_charge_in_r²SCAN_e": 0.69, "against": "the line of C_N(-1) in the same crystal", "shift_eV": {"r²SCAN": 7.19, "HSE06": 7.35, "PBEsol": 6.77}, "agreement_between_methods": "The three methods agree on the sign. They span 0.58 eV, or 8% of their mean size.", "parts_in_r²SCAN_eV": {"initial_state": 7.25, "screening": -0.06}, "alignment_and_images_included_in_r²SCAN_eV": 0.68, "reference_sites_in_r²SCAN": [{"neighbours": "3 B at 1.46 Å", "Bader_charge_e": -2.5}]}, {"line": "C 1s", "atom": "C2", "which": "the defect's own C", "neighbours_in_r²SCAN": "1 C at 1.37 Å and 2 B at 1.50 Å", "Bader_charge_in_r²SCAN_e": -1.22, "against": "the line of C_N(-1) in the same crystal", "shift_eV": {"r²SCAN": 2.88, "HSE06": 2.91, "PBEsol": 2.74}, "agreement_between_methods": "The three methods agree on the sign. They span 0.17 eV, or 6% of their mean size.", "parts_in_r²SCAN_eV": {"initial_state": 2.88, "screening": 0.0}, "alignment_and_images_included_in_r²SCAN_eV": 0.68, "reference_sites_in_r²SCAN": [{"neighbours": "3 B at 1.46 Å", "Bader_charge_e": -2.5}]}, {"line": "B 1s", "atom": "B6", "which": "the B whose bonds the defect changes most, or one of several such, which is on or near a site of its own, 1.5 Å from the nearest part of the defect", "neighbours_in_r²SCAN": "2 N at 1.44 to 1.45 Å and 1 C at 1.50 Å", "Bader_charge_in_r²SCAN_e": 2.12, "against": "the line of B in the perfect crystal", "shift_eV": {"r²SCAN": -1.19, "HSE06": -1.2, "PBEsol": -1.12}, "agreement_between_methods": "The three methods agree on the sign. They span 0.08 eV, or 7% of their mean size.", "parts_in_r²SCAN_eV": {"initial_state": -0.96, "screening": -0.23}, "alignment_and_images_included_in_r²SCAN_eV": -0.01, "reference_sites_in_r²SCAN": [{"neighbours": "3 N at 1.45 Å", "Bader_charge_e": 2.22}]}], "structure_in_r²SCAN": {"shape": "One C lies on a 3-fold site of B, with 1 C at 1.37 Å and 2 N at 1.41 Å. One C lies on a 3-fold site of N, with 1 C at 1.37 Å and 2 B at 1.50 Å. Those two atoms are 1.37 Å apart.", "largest_force_eV_per_Å": 0.01, "triplet_above_the_closed_shell_at_this_structure_and_k_point_eV": 3.34, "nearest_and_most_shifted_atoms": {"columns": "atom, x, y and z (Å from the defect's middle), Bader charge (e), and initial-state shift (eV; B 1s, C 1s and N 1s) from its own site in the perfect crystal, or for one of the defect's own atoms from its reference", "rows": ["C1 -0.594 0.343 0.000 +0.69 +7.25", "C2 0.595 -0.343 0.000 -1.22 +2.88", "N3 -0.612 1.749 0.001 -1.86 +1.17", "N4 -1.821 -0.345 0.001 -1.86 +1.16", "B5 0.632 -1.846 0.001 +2.12 -0.95", "B6 1.915 0.376 0.001 +2.12 -0.96", "B7 0.662 2.497 0.001 +2.21 +0.23", "B8 -1.831 -1.822 0.001 +2.21 +0.24", "B9 -1.859 2.502 0.001 +2.22 +0.27", "B10 -3.097 0.359 0.001 +2.22 +0.28", "N11 1.923 1.816 0.002 -2.21 -0.11", "N12 -0.611 -2.574 0.001 -2.21 -0.09", "N13 1.900 -2.555 0.001 -2.21 -0.19", "N14 3.163 -0.367 0.001 -2.21 -0.19", "N15 -3.107 1.794 0.001 -2.22 +0.19", "B16 3.148 -1.816 0.001 +2.22 -0.11"]}, "references": {"C_N(-1)": "One C lies on a 3-fold site of N, with 3 B at 1.46 Å."}, "primitive_cell_Å": ["2.5040 0.0000 0.0000", "-1.2520 2.1685 0.0000", "0.0000 0.0000 6.6610"], "supercell_matrix": [[-2, 3, -1], [-2, 3, 1], [5, 3, -1]], "nearest_image_Å": 12.8}, "run_times": ["r²SCAN relaxation in VASP, with core levels and a triplet's single point, 2 runs (168 atoms): 270 to 275 s each on 16 vCPUs (AMD EPYC, Intel Xeon).", "r²SCAN relaxation of the perfect cell in VASP, with core levels (168 atoms): 107 s on 16 vCPUs (AMD EPYC).", "r²SCAN single point in VASP, and its Bader charges in critic2, 3 runs (168 atoms): 149 to 213 s each on 16 vCPUs (AMD EPYC).", "r²SCAN single points without a core hole and with each, in VASP, from a semilocal warm-up, 4 runs (168 atoms): 329 to 498 s each on 16 vCPUs (AMD EPYC, Intel Xeon).", "HSE06 single point without a core hole, in VASP, from a semilocal warm-up, 3 runs (168 atoms): 325 to 569 s each on 16 vCPUs (AMD EPYC, Intel Xeon).", "HSE06 single point with a core hole, in VASP, from a semilocal warm-up, 6 runs (168 atoms): 361 to 462 s each on 16 vCPUs (AMD EPYC, Intel Xeon).", "PBEsol single points without a core hole and with each, in VASP, from a semilocal warm-up, 4 runs (168 atoms): 134 to 226 s each on 16 vCPUs (AMD EPYC, Intel Xeon).", "PBEsol single point without a core hole, in VASP, from a semilocal warm-up (168 atoms): 57 s on 16 vCPUs (AMD EPYC)."]}